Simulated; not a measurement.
{"formula": "SrCa3Si2", "space_group": "Pmc2_1", "property": "band gap under pressure", "method": {"name": "r²SCAN, from cells of slightly less and more volume with the shape and atoms relaxed, at 0 K", "program": "dft", "known_error": "In our tests of r²SCAN on nine mostly stiff crystals without moments, the gap's dE/d ln V was on average 1.0 eV from the measured one and its dE/dP 7 meV per GPa, though a soft crystal's error per GPa can be many times that."}, "values": {"gap_slope_with_pressure_meV_per_GPa": -38.3, "gap_slope_with_log_volume_eV": 1.45, "least_direct_gap_slope_with_log_volume_eV": 1.45, "hydrostatic_bulk_modulus_GPa": 38.0}, "structure": {"cell": {"a": 4.876, "b": 9.045, "c": 7.881}, "sites": [["Sr", "2a", 0, 0.0704, 0], ["Ca", "2a", 0, 0.3294, 0.3695], ["Ca", "2b", 0.5, 0.1801, 0.6691], ["Ca", "2b", 0.5, 0.4265, 0.043], ["Si", "2a", 0, 0.357, 0.7565], ["Si", "2b", 0.5, 0.1485, 0.28]], "relaxed_in": "r²SCAN", "starting_structure": "a calculated one from the Alexandria database"}, "ground_state": {"method": "r²SCAN", "program": "dft", "energy_above_hull_meV_per_atom": 6, "band_gap_eV": 0.65, "magnetic_order": "none"}, "notes_on_the_results": {"notes": ["With 2% less and more volume (steps of 0.02 in ln V), and the shape and atoms relaxed, the pressure changes by +0.79 and −0.73 GPa, which is a bulk modulus of 38.0 GPa. Each 1% of volume changes a by 0.27%, b by 0.30% and c by 0.43%.", "The r²SCAN gap changes by −30 meV when squeezed and by +28 meV when stretched, so dE/d ln V is 1.45 eV and dE/dP is −38.3 meV per GPa.", "The gap stays direct, so the least direct gap has nearly the same slope.", "The remaining notes are on the crystal's structure and ground state.", "At its size, the gap in r²SCAN is typically 20 to 40% too narrow, by our tests, and can be under half the real one."]}, "run_times": {"this_property": ["r²SCAN relaxation in a fixed cell, 8 runs (12 atoms, 120 k-points): from 14 s (2 steps) to 22 s (4 steps) on 16 vCPUs (AMD EPYC), summing to 2.4 min.", "r²SCAN single point with band energies, 2 runs (12 atoms, 72 k-points): 28 s (bands at 39 k-points) and 29 s (bands at 27 k-points) on 4 vCPUs (AMD EPYC).", "r²SCAN single point with band energies (12 atoms, 72 k-points, bands at 46 k-points): 13 s on 16 vCPUs (AMD EPYC).", "Together these used 46 vCPU-minutes."]}}